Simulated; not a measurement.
{"formula": "Mg5VO6", "space_group": "C2/m", "property": "band gap and magnetic moments under pressure", "method": {"name": "r²SCAN+U (U = 1 eV on V), from cells of slightly less and more volume with the shape and atoms relaxed, at 0 K", "program": "dft", "known_error": "In our tests of r²SCAN on nine mostly stiff crystals without moments, the gap's dE/d ln V was on average 1.0 eV from the measured one and its dE/dP 7 meV per GPa, though a soft crystal's error per GPa can be many times that, and those tests say nothing of a magnet's slopes."}, "notes": ["The remaining notes are on the crystal's structure and ground state.", "In our tests on oxides, the gap in r²SCAN with a U missed measured ones by 0.5 eV on average, and was about as often too wide as too narrow.", "r²SCAN+U can choose the wrong magnetic order, or give one to a crystal that really has none."], "caution": "The crystal's structure or ground state is in some doubt; see the notes after the results.", "structure": {"cell": {"a": 5.18, "b": 8.975, "c": 5.178, "beta": 109.46}, "sites": [["Mg", "2a", 0, 0, 0], ["Mg", "4g", 0, 0.3336, 0], ["Mg", "4h", 0, 0.1669, 0.5], ["V", "2d", 0, 0.5, 0.5], ["O", "4i", 0.2454, 0, 0.755], ["O", "8j", 0.2457, 0.1698, 0.2471]], "relaxed_in": "r²SCAN+U (U = 1 eV on V)", "starting_structure": "a calculated one from the Alexandria database"}, "values": {"gap_slope_with_pressure_meV_per_GPa": 39.8, "gap_slope_with_log_volume_eV": -6.76, "least_direct_gap_slope_with_log_volume_eV": -6.93, "log_moment_slope_with_log_volume": 0.05, "hydrostatic_bulk_modulus_GPa": 170}, "ground_state": {"method": "r²SCAN+U", "program": "dft", "energy_above_hull_meV_per_atom": 10, "band_gap_eV": 2.56, "magnetic_order": "antiferromagnetic"}, "notes_on_the_results": {"notes": ["With 2% less and more volume (steps of 0.02 in ln V), and the shape and atoms relaxed, in the same magnetic order, the pressure changes by +3.54 and −3.26 GPa, which is a bulk modulus of 170 GPa. Each 1% of volume changes a by 0.33%, b by 0.34% and c by 0.33%, and the angles too.", "The r²SCAN+U gap changes by +138 meV when squeezed and by −132 meV when stretched, so dE/d ln V is −6.76 eV and dE/dP is 39.8 meV per GPa.", "The least direct gap changes by +142 meV when squeezed and by −136 meV when stretched, so its dE/d ln V is −6.93 eV and its dE/dP is 40.8 meV per GPa.", "The integral of the spin density's size, which is 0.26 μB per atom, changes by −0.10% when squeezed and by +0.10% when stretched, so d ln m/d ln V is 0.05.", "The remaining notes are on the crystal's structure and ground state.", "The lowest calculated mixture of competing phases rests on the fitted energy of V, with which that metal's compounds are usually off by 0.1 eV for each of its atoms, and seldom by over 0.3. Alloys and other metal-rich compounds of V are left out in r²SCAN+U, and one of them might lower the mixture."]}, "run_times": {"this_property": ["r²SCAN+U relaxation in a fixed cell, 7 runs (24 atoms, 196 k-points, spin-polarised): from 12 s (1 step) to 31 s (2 steps) on 16 vCPUs, summing to 2.7 min.", "r²SCAN+U single point with band energies, 3 runs (24 atoms, 196 k-points, bands at 59 k-points, spin-polarised): 18 to 27 s each on 16 vCPUs (AMD EPYC), summing to 67 s.", "Together these used 62 vCPU-minutes."]}}